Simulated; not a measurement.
{"formula": "YNbGe", "space_group": "I4/mmm", "property": "magnetic ground state among collinear orders", "method": {"name": "r²SCAN", "program": "dft", "known_error": "On metals with no moment on V to Ni or in an f shell in our tests, it told rightly whether a magnet has a net moment or is an antiferromagnet in 4 of 7, gave moments to 7 of 18 that have no magnetic order, and made weak magnets' moments several times too large. Its competing phases and elements may have used any of our builds. Put on one zero, their energies agreed within 0.13 meV per atom in nine of ten, but about one magnetic run in fifty ended in another state."}, "notes": ["The moments are spins alone, and a site's is that within a sphere whose radius is about 0.4 of its atom's shortest bond.", "r²SCAN can give a metal moments that are too large, or that the real one lacks, and can choose the wrong order."], "caution": "Some of these results are doubtful; see the notes after them.", "structure": {"cell": {"a": 3.996, "c": 15.864}, "sites": [["Y", "4e", 0, 0, 0.1761], ["Nb", "4c", 0, 0.5, 0], ["Ge", "4e", 0, 0, 0.376]], "relaxed_in": "r²SCAN", "starting_structure": "a calculated one from the Alexandria database"}, "values": {"magnetic_order": "antiferromagnetic", "kind_of_order_is_decided_in_this_method": true, "net_moment_μB_per_formula_unit": 0.0, "site_moments_μB": {"Y": [0.19, -0.19]}, "list_of_orders": [{"order": "the ground state's order (spins opposed in all of the Y–Y pairs at 5.57 Å)", "energy_meV_per_magnetic_atom": -16.4}, {"order": "parallel spins", "energy_meV_per_magnetic_atom": 0}, {"order": "no moments", "energy_meV_per_magnetic_atom": 51}]}, "ground_state": {"method": "r²SCAN", "program": "dft", "energy_above_hull_meV_per_atom": 31}, "notes_on_the_results": {"notes": ["By their coarse meshes of k-points, the list's energies can be several meV off.", "The crystal lies 31 meV per atom above another structure of this formula, one from OQMD in space group P4/nmm.", "Spins are parallel out to 4.00 Å, and opposed in all of the Y–Y pairs at 5.59 Å and in none at 5.65 Å. The spins form (001) layers 2.3 to 5.6 Å apart, two up and two down.", "This is the lowest state found from nine collinear starts. The list's distances and energies, per Y, are from rougher runs with fewer k-points, on the structure relaxed from parallel spins. With the two compared states relaxed and with the full k-points, this state lies 14.2 meV per Y below parallel spins."]}}